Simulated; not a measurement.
{"formula": "TlSnCl3", "space_group": "R-3", "property": "refractive index and optical absorption", "method": {"name": "r²SCAN+rVV10 by independent particles, moved to HSE06's gap, without excitons, local fields, phonons or spin–orbit coupling", "program": "dft", "known_error": "In our tests on 54 crystals with direct gaps over 1.2 eV, it missed the refractive index measured below the gap by 3% on average, while Abbe numbers were about a quarter too high, and absorption near the edge was often only half the measured."}, "notes": ["If p, d or f levels of Tl form a band edge, spin–orbit coupling mixes them, which can brighten a weak or forbidden transition, though not one that parity forbids.", "The onsets share the error of HSE06's gap. In our tests on 56 compounds of Tl, Pb or Bi, HSE06 without spin–orbit coupling missed the measured gap by 0.5 eV on average, and was usually too wide.", "If this is a halide perovskite, its gap with the coupling is far too narrow: in our tests by 0.5 eV with germanium, and in static cubic cells by 1.1 to 2.1 with tin and 1.5 with lead.", "Coordinates of k are in the reciprocal axes of the conventional cell.", "The remaining notes are on the crystal's structure and ground state.", "Without spin–orbit coupling, the gap in r²SCAN+rVV10 of a halide of Tl or Pb is typically about 10% too narrow.", "With spin–orbit coupling a gap in r²SCAN+rVV10 is usually too narrow, so it needn't be nearer the real one than the gap without."], "caution": "Some of these results are doubtful; see the notes after them.", "structure": {"cell": {"a": 8.172, "c": 16.218}, "sites": [["Tl", "6c", 0, 0, 0.11], ["Sn", "6c", 0, 0, 0.3559], ["Cl", "18f", -0.0056, 0.2466, 0.2575]], "relaxed_in": "r²SCAN+rVV10", "starting_structure": "a calculated one, made by putting other elements into a structure from the Materials Project or the Crystallography Open Database and relaxing it with the learned potential PET-OMat"}, "values": {"refractive_index_at_long_wavelengths": 2.02, "electronic_permittivity": 4.1, "refractive_index_at_589_nm": 2.1, "birefringence_at_long_wavelengths": 0.005, "birefringence_at_589_nm": 0.003, "abbe_number": 19, "onset_of_direct_absorption_at_1_per_μm_eV": 4.43, "onset_above_band_gap_eV": 0.21, "onset_of_direct_absorption_at_10_per_μm_eV": 4.51, "direct_absorption_at_589_nm_per_μm": 0, "efficiency_of_an_ideal_solar_cell_0.5_μm_thick_by_direct_absorption_percent": 0.0}, "ground_state": {"method": "r²SCAN+rVV10", "program": "dft", "energy_above_hull_meV_per_atom": 34, "magnetic_order": "none"}, "notes_on_the_results": {"notes": ["Every transition is moved up by 0.53 eV, which makes the least direct gap 4.37 eV, as in HSE06. The band gap in HSE06 is 4.22 eV, and without phonons nothing is absorbed between the two.", "The transition across r²SCAN+rVV10's least direct gap, at the zone-boundary point k = (0, 0, 1.5), is forbidden or nearly so: its Kane energy 2|p|²/m is under 0.01 eV. The first transition at that point whose mean Kane energy is 1 eV or more lies 0.35 eV higher.", "The polarisations' onsets lie close together: their spread, from where one reaches 1 per μm to where all do, is 0.01 eV.", "Up to 11 eV, the mean ε₂, smoothed by 0.1 eV, has a peak of 7.1 at 6.9 eV.", "Spin–orbit coupling, which is left out, narrows the least direct gap by 0.25 eV, and may move the onsets by as much.", "The remaining notes are on the crystal's structure and ground state.", "The crystal's relaxation moved far from the starting structure.", "The crystal's strongest bonds, judged by their lengths, formed layers before its relaxation, and now form a three-dimensional network.", "Another structure of this formula, one built by analogy with a form of CsSnCl₃, in space group P2_1/c, lies 24 meV per atom below the crystal."]}, "run_times": {"this_property": ["HSE06 single point with band energies (10 atoms, 3×3×3 k-mesh, bands at 5 k-points): 17 s on 16 vCPUs (AMD EPYC).", "r²SCAN+rVV10 single point with independent-particle optics (10 atoms, 4×4×4 k-mesh, 103 bands, k·p interpolation between the k-points): 44 s on 4 vCPUs (AMD EPYC).", "r²SCAN+rVV10 single point with independent-particle optics (10 atoms, 4×4×4 k-mesh, 1 k-point for the optics, 27 empty bands): 21 s on 4 vCPUs (AMD EPYC).", "Together these used 8.9 vCPU-minutes."]}}